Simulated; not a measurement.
{"formula": "SrGa2Si2O8", "space_group": "P2_1/c", "property": "point defect", "of": {"defect": "Ga on Sr's site"}, "method": {"name": "r²SCAN supercell at one k-point, searched from several starting structures in PBEsol, corrected for its size, and set against HSE06's band edges", "program": "VASP 6.6.1, with our DFT code for the band edges and the permittivity, and pydefect 0.10.1 for the correction"}, "notes": ["Charges from +1 to −1 were calculated, in a supercell of 104 atoms whose images lie 12.2 Å apart. There, at one mean-value k-point, away from Γ, VASP relaxed twelve defect structures with PBEsol, and then, with r²SCAN, the best at each charge that the defect held. A relaxation stops, often at its first step in the second functional, once it is predicted to gain under 4 meV more in the first or 8 meV in the second, and that gain is counted. One that runs out of steps may have up to 50 meV left. The size correction (after Kumagai and Oba) uses a static permittivity of 6.5 to 7.1 by axis.", "O₂ is taken as no richer than at 1000 K and 1 bar, and all else is at 0 K.", "The remaining notes are on the crystal's structure and ground state.", "The gap in r²SCAN is typically 20 to 30% too narrow, by our tests."], "caution": "Some of these results are doubtful; see the notes after them.", "values": {"host_band_gap_eV": 5.97, "stable_charges": [1, 0, -1], "transition_levels": [{"charges": "+1/0", "above_valence_band_eV": 2.71, "below_conduction_band_eV": 3.25}, {"charges": "0/-1", "above_valence_band_eV": 3.28, "below_conduction_band_eV": 2.69}], "formation_energy_with_fermi_level_at_valence_band_top_eV": {"+1": 0.18, "0": 2.9, "-1": 6.18}, "formation_energy_with_fermi_level_in_mid_gap_eV": 2.9, "growth_for_these_energies": {"favours_the_defect": "most", "chemical_potentials_from_elements_at_0_K_eV": {"Ga": -0.18, "Sr": -4.27}, "in_equilibrium_with": ["solid Ga₂O₃ from the Materials Project", "solid SiO₂ from the Materials Project", "solid GaO from our own calculations"]}, "opposite_growth": {"chemical_potentials_from_elements_at_0_K_eV": {"Ga": -3.61, "Sr": -5.94}, "in_equilibrium_with": ["O₂ gas at 1000 K and 1 bar", "solid SrSiO₃ from the Materials Project", "solid Sr₂Ga₂SiO₇ (structure by analogy)"], "adds_to_formation_energy_eV": 1.76}, "unpaired_electrons": {"+1": 0, "0": 1, "-1": 0}, "capture_of_a_carrier": {"charge_before": 1, "captures": "electron", "zero_phonon_line_eV": 3.25, "relaxation_energy_eV": 2.11, "mean_phonon_energy_meV": 45, "huang_rhys_factor": null, "classical_barrier_to_nonradiative_capture_eV": 0.15, "emission_peak_if_radiative_eV": 1.14, "emission_width_at_300_K_eV": 0.87}}, "structure": {"cell": {"a": 8.406, "b": 9.512, "c": 9.01, "beta": 90.72}, "sites": [["Sr", "4e", 0.2484, 0.0865, 0.1113], ["Ga", "4e", 0.0731, 0.6902, 0.0534], ["Ga", "4e", 0.4305, 0.0747, 0.7282], ["Si", "4e", 0.0595, 0.0817, 0.7435], ["Si", "4e", 0.4463, 0.7008, 0.062], ["O", "4e", 0.0115, 0.0689, 0.3098], ["O", "4e", 0.0593, 0.6285, 0.6232], ["O", "4e", 0.0635, 0.1932, 0.6074], ["O", "4e", 0.2365, 0.0741, 0.8197], ["O", "4e", 0.2747, 0.6441, 0.0067], ["O", "4e", 0.4261, 0.1965, 0.5727], ["O", "4e", 0.4382, 0.6363, 0.6193], ["O", "4e", 0.4842, 0.0985, 0.3058]], "relaxed_in": "r²SCAN", "starting_structure": "a calculated one from the Materials Project"}, "ground_state": {"method": "r²SCAN", "program": "our DFT code", "energy_above_hull_meV_per_atom": 0, "magnetic_order": "none"}, "notes_on_the_results": {"notes": ["Aligned by the mean electrostatic potential, HSE06's valence-band top lies 0.85 eV below r²SCAN's, and its conduction-band bottom 0.36 eV above r²SCAN's, whose gap is 4.76 eV with the supercell's settings. Unless it is said below, a deep level stays put while those edges move, so its depth changes by that edge's shift.", "At a charge of +1, it has 5 O at 1.97 to 2.06 Å, where Sr had 7 O at 2.57 to 2.70 Å (of which 3 O are now 3.38 to 3.73 Å away), and lies 1.3 Å off the site. At a charge of 0, with one unpaired electron and 61% of the atoms' spin on one Ga, it has 3 O at 2.03 to 2.14 Å, where Sr had 7 O at 2.57 to 2.70 Å (of which 4 O are now 3.01 to 3.25 Å away), and lies 0.7 Å off the site. At a charge of −1, it has 7 O at 2.55 to 2.82 Å, where Sr had 7 O at 2.57 to 2.70 Å.", "At a charge of +1 the defect can capture an electron from the conduction-band bottom, which frees 3.25 eV. The atoms then move, by 12.8 amu^½ Å in mass-weighted distance, and give 2.11 eV to phonons, so the emission peaks at 1.14 eV. Of that relaxation, 0.37 eV is the correction for the cell's size, mostly for the ions' polarisation beyond it. The motion and its forces are only those within the cell. By the forces that set off that motion, the phonons' mean energy is 45 meV, and so the Huang–Rhys factor is 47. That makes the band 0.72 eV wide at half its height in the cold, and 0.87 eV at 300 K. The two states' parabolas cross 0.15 eV up, which is the classical barrier to capture without light. Any error in HSE06's gap passes into these energies. Stiff modes rule the phonons' mean energy, and far softer ones the atoms' motion, so that Huang–Rhys factor can't be trusted. In our tests in GaN, this method's emission peaks were 0.15 to 0.9 eV too low.", "Only the nearest neighbours are listed, so longer bonds may be left out. HSE06 often makes so wide a gap too narrow, by a few tenths of an eV or, in the widest, by over 2 eV, so levels may lie further from one edge or both than is given, and one just inside the true gap may be missed. The edges' error also passes into the formation energies of charged states, and of those with a shallow or localised carrier.", "The remaining notes are on the crystal's structure and ground state.", "Learned potentials relaxed some other structures of this formula and put them higher, and DFT didn't calculate them, so one may still be lower."], "on_the_method": {"known_error": "This sort of defect wasn't checked systematically, but donors' levels deeper than 0.1 eV were 0.4 eV from measured ones on average, and anion vacancies' 0.6 eV; formation energies were 0.5 eV off for Schottky and Frenkel pairs, nearly all in halides, and a like calculation of neutral oxygen vacancies was 0.8 eV off."}}, "run_times": {"this_property": ["Our DFT code, r²SCAN single point (52 atoms, 16 k-points): 17 s on 16 vCPUs (Intel Xeon).", "Our DFT code, HSE06 single point (52 atoms, 8 k-points): 2.5 min on 32 vCPUs (Intel Xeon).", "Our DFT code, r²SCAN single point with band energies (52 atoms, 36 k-points, bands at 4 k-points): 33 s on 16 vCPUs (Intel Xeon).", "Our DFT code, r²SCAN DFPT Γ-point phonons, permittivity and Born charges with their ground state (52 atoms, 16 k-points, further k-points of its own for the field's response): 5.0 min on 16 vCPUs (Intel Xeon).", "pydefect, finite-size charge corrections, 12 runs: 2 to 3 s each on 4 vCPUs (AMD EPYC), summing to 28 s.", "Its runs, timed or not, include those on the perfect crystal, and any on an element, but not those behind its hull of competing phases."]}}